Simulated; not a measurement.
{"formula": "C11H14N2OS", "space_group": "P-1", "property": "orbital make-up of the electronic states", "method": {"name": "r²SCAN+rVV10, with Löwdin's projections of the states", "program": "our DFT code", "known_error": "In our tests on 61 crystals, our DFT code and VASP agreed within 0.05 eV on a centre and 1 point on a share nine times in ten, but another choice of orbitals often changes a share by 10 to 60% of itself, and typically moves a centre by 0.1 eV, or by 0.3 for an early metal's d and 0.7 for a metal's p."}, "notes": ["Our DFT code projects the states on free atoms' orbitals, made orthogonal by Löwdin's method, and our own script averages over energy, so counts and shares are approximate.", "A shell's centre is the mean energy of the middle 80% of its filled states, over all its element's atoms, and its marks are the means around their 10% and 90% points. Its count includes its share of the bonds, so a formally empty shell has one too.", "Energies are from the valence-band top, and states are counted down to −12 eV. A shell may have gaps between its marks, so its centre is a mean and needn't be a level. Weight in a distant band can pull a mark far out, and the centre too.", "The shares of the highest filled and the lowest empty state are means over any states that are degenerate with them. Those within 0.3 eV can differ, since a flatter band nearby can outweigh that state.", "The rest of the states lies in shells that aren't named, such as most elements' outer s, or in no orbital, as between the atoms.", "The remaining notes are on the crystal's structure and ground state.", "In a crystal of molecules, the gap in r²SCAN+rVV10 was typically 35 to 45% narrower than by G₀W₀ in our tests."], "caution": "Some of these results are doubtful; see the notes after them.", "structure": {"cell": {"a": 4.785, "b": 10.758, "c": 10.97, "alpha": 106.51, "beta": 100.29, "gamma": 93.13}, "sites": [["C", "2i", 0.0068, 0.0057, 0.2483], ["C", "2i", 0.0527, 0.7412, 0.6171], ["C", "2i", 0.1001, 0.2338, 0.2835], ["C", "2i", 0.1461, 0.9704, 0.6527], ["C", "2i", 0.1352, 0.1069, 0.2139], ["C", "2i", 0.1496, 0.3926, 0.1652], ["C", "2i", 0.1794, 0.8432, 0.5839], ["C", "2i", 0.3059, 0.0807, 0.1096], ["C", "2i", 0.3484, 0.8174, 0.4784], ["C", "2i", 0.3143, 0.32, 0.7835], ["C", "2i", 0.4388, 0.4352, 0.7522], ["H", "2i", 0.0301, 0.9059, 0.1955], ["H", "2i", 0.0677, 0.6407, 0.5645], ["H", "2i", 0.1372, 0.2693, 0.7049], ["H", "2i", 0.2407, 0.0511, 0.6273], ["H", "2i", 0.2073, 0.1148, 0.0289], ["H", "2i", 0.2331, 0.5412, 0.0906], ["H", "2i", 0.2364, 0.352, 0.8742], ["H", "2i", 0.2882, 0.8754, 0.4125], ["H", "2i", 0.3158, 0.7143, 0.4229], ["H", "2i", 0.3212, 0.9766, 0.0719], ["H", "2i", 0.4231, 0.393, 0.3248], ["H", "2i", 0.4746, 0.2539, 0.7968], ["H", "2i", 0.4228, 0.1568, 0.4811], ["H", "2i", 0.5215, 0.1321, 0.1452], ["O", "2i", 0.3265, 0.4708, 0.6602], ["N", "2i", 0.2412, 0.3432, 0.2611], ["N", "2i", 0.3088, 0.5036, 0.1649], ["S", "2i", 0.1436, 0.6698, 0.9519]], "relaxed_in": "r²SCAN+rVV10", "starting_structure": "a measured one from the Crystallography Open Database"}, "values": {"filled_shells": {"C 2p": {"electrons_per_atom": 2.8, "centre_eV": -4.78, "lower_mark_eV": -8.9, "upper_mark_eV": -1.3}, "H 1s": {"electrons_per_atom": 0.7, "centre_eV": -5.48, "lower_mark_eV": -10.1, "upper_mark_eV": -2.9}, "O 2p": {"electrons_per_atom": 4.6, "centre_eV": -3.73, "lower_mark_eV": -7.3, "upper_mark_eV": -1.3}, "N 2p": {"electrons_per_atom": 3.7, "centre_eV": -6.1, "lower_mark_eV": -10.6, "upper_mark_eV": -1.3}, "S 3p": {"electrons_per_atom": 4.4, "centre_eV": -1.16, "lower_mark_eV": -4.7, "upper_mark_eV": -0.1}}, "shares_within_0.3_eV_of_the_valence_band_top_percent": {"S 3p": 54, "C 2p": 35, "N 2p": 4, "H 1s": 3, "O 2p": 2, "the rest": 2}, "shares_within_0.3_eV_of_the_conduction_band_bottom_percent": {"C 2p": 54, "O 2p": 13, "S 3p": 12, "N 2p": 12, "H 1s": 4, "the rest": 6}, "shares_of_the_highest_filled_state_percent": {"C 2p": 78, "S 3p": 12, "H 1s": 7, "O 2p": 1, "the rest": 1}, "shares_of_the_lowest_empty_state_percent": {"C 2p": 55, "O 2p": 14, "N 2p": 13, "S 3p": 8, "H 1s": 4, "the rest": 5}}, "ground_state": {"method": "r²SCAN+rVV10", "program": "our DFT code", "energy_above_hull_meV_per_atom": 131, "magnetic_order": "none"}, "notes_on_the_results": {"notes": ["What a shell has below the lowest energy that is counted, as in the 2s bands of N, O and F, is left out, so its count can be short. That limit may run through a band here, so the marks and centres of H 1s and N 2p may depend on it.", "The remaining notes are on the crystal's structure and ground state.", "Its volume ends 8% smaller than in the measured structure from which it began. The calculation leaves out thermal and zero-point expansion."]}, "run_times": {"this_property": ["Our DFT code, r²SCAN+rVV10 single point with density of states (58 atoms, 54 k-points, 432-point k-mesh for the density of states): 2.9 min on 16 vCPUs (Intel Xeon)."]}}